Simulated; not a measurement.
{"formula": "K2PtAs2", "space_group": "Cmcm", "property": "electronic permittivity and Born charges", "method": {"name": "HSE06 perturbation theory, with the ions held, on the structure from r²SCAN+rVV10", "program": "dft", "known_error": "In our tests of HSE06 on 19 crystals without moments, the electronic permittivity was typically 2% from the measured one, and at worst 35% too low."}, "notes": ["The structure's stability wasn't tested in HSE06.", "The values leave out spin–orbit coupling."], "caution": "Some of these results are doubtful; see the notes after them.", "values": {"electronic_permittivity": null, "refractive_index": null, "principal_refractive_indices": null, "birefringence": null, "reflectance_below_the_gap": null, "electronic_polarisability_Å3_per_formula_unit": null, "electronic_permittivity_tensor": null, "born_charges_e": null}, "structure": {"cell": {"a": 6.339, "b": 14.304, "c": 6.02}, "sites": [["K", "4c", 0, 0.203, 0.25], ["K", "4c", 0, 0.5806, 0.25], ["Pt", "4a", 0, 0, 0], ["As", "8g", 0.1913, 0.888, 0.25]], "relaxed_in": "r²SCAN+rVV10", "starting_structure": "a calculated one from the Materials Project"}, "ground_state": {"method": "r²SCAN+rVV10", "program": "dft", "energy_above_hull_meV_per_atom": 8, "magnetic_order": "none"}, "notes_on_the_results": {"notes": ["The numbers that follow are only as calculated, and are too unsure to count as results. The response to a field didn't converge with the k-points of our usual mesh, and no finer one was run. The DFT code puts the error of ε∞ at 0.78.", "Electronic permittivity ε∞, with the ions held: 6.80 along a, 5.94 along b and 10.82 along c, with a mean of 7.86. Well below the gap and above the vibrations, the mean gives a refractive index of 2.803, and the birefringence is 0.852.", "Born charges in e, as means over directions: K1 +1.26 (principal values +0.80, +1.26 and +1.70), K2 +1.26 (principal values +0.84, +1.23 and +1.71), Pt −0.04 (principal values −1.01, +0.26 and +0.63), As −1.24 (principal values −2.55, −1.02 and −0.15).", "Where the gap without exact exchange is narrow or closed, as it is here, HSE06's electronic permittivity can be far off.", "The remaining notes are on the crystal's structure and ground state.", "In r²SCAN+rVV10, a gap as narrow as this crystal's is often half the real one, or less."]}, "run_times": {"this_property": ["HSE06 single point (10 atoms, 36 k-points): 23 s on 16 vCPUs (Intel Xeon).", "HSE06 DFPT permittivity and Born charges with their ground state (10 atoms, 36 k-points, 240-point k-mesh for the field's response in a reduced basis, 2×2×2 k-mesh for the exact exchange in that response): 47 min on 32 vCPUs (Intel Xeon).", "Together these used 25 vCPU-hours."]}}